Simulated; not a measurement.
{"subject": "Diffusion of one Ru adatom on one layer of pseudomorphic Al on Ru(0001)", "series": ["Adatoms on one layer of pseudomorphic Al on Ru(0001), in which the adatom changes", "Ru adatoms on Ru(0001), with a pseudomorphic cap beneath them, in which the cap changes"], "substrate": "The cell has Al₁₆Ru₄₈ and one adatom, in 10.79 × 10.79 Å at 60°, and is 21.9 Å high. It was cut from the hcp crystal (a = 2.697 Å in r²SCAN+rVV10, and r²SCAN+rVV10's c/a of 1.577), with close-packed rows along x, and its lowest 32 atoms are held. The added element's arrangement is a chosen model, begun on the sites that continue the metal's own stacking, and wasn't compared with others, such as mixed, clustered or misfitted ones. The clean slab was relaxed in each semilocal method, also from one random shake, which found nothing lower by over 0.02 eV. No other reconstruction was tried, whatever the real face does.", "method": {"r²SCAN+rVV10": "Plane-wave PAW in the DFT code, with a cutoff of 450 eV (the middle of a smooth one), 3 × 3 k-points centred on Γ, Gaussian smearing of 0.15 eV extrapolated to zero, and a dipole correction. Sites and saddles were run without spin, unless a test of each found a lower magnetic state. Each site and saddle is converged to 0.03 eV/Å on DFT's own forces, and each saddle's DFT curvature along its path is negative or nearly zero, unless a doubt says otherwise. Forces had an SCF tolerance of 1e-6 eV an atom, which is looser than the default. Each energy had the default, and the program's search for lower electronic states.", "PBEsol": "Converged in the same way at its own lattice constant (-0.2%), with a cutoff of 420 eV. Its points began at r²SCAN+rVV10's, and it had no search of its own for other sites or paths.", "RPBE": "Converged in the same way at its own lattice constant (+1.4%), with a cutoff of 420 eV. Its points began at r²SCAN+rVV10's, and it had no search of its own for other sites or paths.", "search": "The learned potential PET-MAD-S v1.6.0 and then PET-OMAD-S v1.0.0, corrected to this case's 8 r²SCAN+rVV10 points, proposed the structures. From 6 unlike places it found 1 site and traced 2 paths between sites, and 5 exchanges with one surface atom, of which DFT followed the lowest if it came within about 0.6 eV of the hops. Every energy here is DFT's, but which sites a saddle joins, and the stability of each point in other directions, rest on that corrected potential. An exchange that DFT didn't follow can still end far below the adatom's lowest site.", "left_out": "The energies have no zero-point or thermal part, and no spin–orbit coupling. The cell is neutral, and the surface has no defects but those named."}, "known_errors": ["No measurement on a strained, capped, alloyed or partly covered metal was compared. Against 87 measured barriers on flat faces, mostly of metals, r²SCAN+rVV10's median error is 26% (0.08 eV), more often too high than too low, which misses our mark of 20%. Between cases that share an adatom or a substrate and differ by over 0.1 eV, it has the right order in 169 of 186 pairs, with a mean error of 47% of the mean difference. The measurements have errors too, and those of different laboratories sometimes differ severalfold. On the 67 that all three have, the median errors are 25% in r²SCAN+rVV10, 26% in PBEsol and 19% in RPBE.", "Against 26 measured adsorption energies of metal atoms, nearly all on metals, r²SCAN+rVV10's median error is 26% (0.53 eV; always guessing the measured median gives 15%), and it binds too strongly in 21. That misses our mark of 10%.", "A harder search from other starts, begun on another potential, was made for 24 random cases of this sort. It changed none of 31 barriers by over 0.03 eV, and 2 more had a value in only one of the searches. Rearranged structures are only met by chance, and it met one over 0.1 eV below the usual search's lowest in 1 of those cases. In one its lowest site was 1.6 eV (20%) higher.", "In 15 random cases on flat metals, two more layers with a finer k-mesh and more vacuum changed barriers by a mean of 0.01 eV (2% of their mean size) and at most 0.03 eV, and adsorption energies by a mean of 0.04 eV (1% or less of their mean size) and at most 0.14 eV. In 1 case the larger cell gave no barrier. In one more the two cells' lowest sites were unlike structures, 2.8 eV apart.", "In 11 random cases on flat metals, a wider cell changed barriers by a mean of 0.01 eV (3% of their mean size) and at most 0.07 eV, and adsorption energies by a mean of 0.04 eV (1% of their mean size) and at most 0.11 eV. In one more the two cells' lowest sites were unlike structures, 1.1 eV apart."], "meanings": "An adsorption energy is from the clean slab and the free atom, and is negative where the atom binds. A barrier for hopping is the highest saddle on the lowest route that was found from the adatom's lowest site to a copy of it, less that site's energy. A structure counts as rearranged, and not as a site, if an atom of the slab has left its place, or if the adatom lies over 2 Å below where it would touch the slab from above (by covalent radii).", "energies_eV": {"barrier for hopping, in the easiest direction": {"r²SCAN+rVV10": 0.373, "PBEsol": 0.349, "RPBE": 0.332}, "adsorption energy": {"r²SCAN+rVV10": -5.194, "PBEsol": -6.194, "RPBE": -4.97}}, "agreement_between_methods": ["The barrier for hopping spans 0.041 eV among these 3 methods, or 12% of their mean size.", "The adsorption energy spans 1.224 eV among these 3 methods, or 22% of their mean size.", "They agree on the sign of each energy that more than one of them gives."], "rates_per_second": {"about": "At 25, 100, 250 and 400 °C, for crossing one copy of that saddle from the site that its barrier counts from, by transition-state theory with no tunnelling or recrossing. Every method takes r²SCAN+rVV10's prefactors, which treat the adatom alone, on a held slab, as a quantum harmonic oscillator. The prefactors haven't been checked against measurements, and an error of 0.1 eV in a barrier changes a rate 49-fold at 25 °C and 5.6-fold at 400 °C.", "hopping, in the easiest direction": {"prefactor": "3.1e12, 3.1e12, 3.0e12, 3.0e12 (from vibrations of 2.6, 4.1 and 6.6 THz at the site, and 3.5 and 6.7 THz across the saddle)", "r²SCAN+rVV10": "1.5e6, 2.8e7, 7.8e8, 4.9e9", "PBEsol": "3.9e6, 5.9e7, 1.3e9, 7.4e9", "RPBE": "7.5e6, 1.0e8, 1.9e9, 1.0e10", "fastest_over_slowest": "4.9, 3.6, 2.5, 2"}}, "routes_in_r²SCAN+rVV10": {"barrier for hopping, in the easiest direction": "Routes of this height span the whole plane. On the corrected potential one of them has 2 moves, of 2.0 and 0.7 Å, and advances by (-1.4, -2.3) Å."}, "sites_and_saddles_in_r²SCAN+rVV10": {"lowest site": {"place": "0.4 Å from a bridge", "nearest_neighbours_A": "2 Al at 2.29, 1 Al at 2.44", "height_over_the_clean_slab's_outermost_atom_A": 1.64, "most_displaced_atom_of_the_slab": "Al, by 0.26 Å", "adatom's_Hirshfeld_moment_muB": 0.0, "change_in_the_work_function_eV": -0.26, "atoms_around_the_adatom_A": "Ru 0.00 0.00 0.00; Al 1.04 -1.04 -1.76; Al -0.39 1.42 -1.76; Al -1.64 -0.95 -1.54; Al 2.22 1.28 -1.44; Al -0.34 -3.36 -1.63; Al -3.08 1.38 -1.63; Ru -0.35 -0.20 -3.82; Al 3.73 -0.98 -1.66; Al 1.02 3.72 -1.66"}, "saddle of the hop": {"energy_over_the_lowest_site_eV": 0.373, "place": "0.4 Å from an fcc hollow (above no atom of the second layer)", "nearest_neighbours_A": "1 Al at 2.26, 2 Al at 2.39", "height_over_the_clean_slab's_outermost_atom_A": 1.7, "most_displaced_atom_of_the_slab": "Al, by 0.19 Å", "adatom's_Hirshfeld_moment_muB": 0.0, "change_in_the_work_function_eV": -0.2, "adatom's_rough_share_of_the_motion_along_the_path": 0.71, "atoms_around_the_adatom_A": "Ru 0.00 0.00 0.00; Al -1.08 0.63 -1.88; Al 1.63 0.57 -1.65; Al 0.32 -1.70 -1.65; Al 0.31 2.89 -1.61; Al -2.35 -1.71 -1.61; Al 3.03 -1.75 -1.71; Ru 0.33 1.39 -3.86; Ru -1.04 -0.98 -3.86; Al -2.43 2.96 -1.71; Al -3.78 0.63 -1.71"}}, "clean_surface": {"work_function_eV": {"r²SCAN+rVV10": 4.44, "PBEsol": 4.39, "RPBE": 4.27}, "top_layer's_d_band_centre_from_the_Fermi_level_eV": {"r²SCAN+rVV10": {"Ru": -1.91}}}, "free_atom": {"moment_muB": {"r²SCAN+rVV10": 4.0, "PBEsol": 4.0, "RPBE": 4.0}}, "run_times": ["r²SCAN+rVV10 relaxation of a bulk metal in the DFT code (2 atoms): 12 s on 8 vCPUs (AMD EPYC).", "r²SCAN+rVV10 relaxation of a clean slab (64 atoms): 283 s on 16 vCPUs (AMD EPYC).", "search for sites and paths on the learned potential PET-MAD-S v1.6.0 (65 atoms): 99 s on 8 vCPUs (Intel Xeon).", "r²SCAN+rVV10 single points that steer the search in the DFT code, 2 runs (65 atoms): 63 to 176 s each on 16 vCPUs (AMD EPYC).", "search for sites and paths on the learned potential PET-OMAD-S v1.0.0, corrected to the DFT points so far, 3 runs (65 atoms): 51 to 220 s each on 8 vCPUs (AMD EPYC).", "r²SCAN+rVV10 points that settle a minimum, and its search for lower states, in the DFT code (65 atoms): 310 s on 16 vCPUs (AMD EPYC).", "r²SCAN+rVV10 points that settle a saddle, and its search for lower states, in the DFT code (65 atoms): 334 s on 16 vCPUs (AMD EPYC).", "r²SCAN+rVV10 single point of a clean slab, with the search for lower states, in the DFT code (64 atoms): 360 s on 16 vCPUs (AMD EPYC).", "r²SCAN+rVV10 states of a free atom in the DFT code (1 atoms): 40 s on 8 vCPUs (AMD EPYC).", "r²SCAN+rVV10 single points for the adatom's vibrations in the DFT code, 2 runs (65 atoms): 118 to 157 s each on 16 vCPUs (AMD EPYC).", "PBEsol relaxation of a bulk metal in the DFT code (2 atoms): 8 s on 8 vCPUs (AMD EPYC).", "PBEsol relaxation of a clean slab, 2 runs (64 atoms): 21 to 128 s each on 16 vCPUs (AMD EPYC).", "PBEsol single point of a clean slab, with the search for lower states, in the DFT code (64 atoms): 141 s on 16 vCPUs (AMD EPYC).", "PBEsol states of a free atom in the DFT code (1 atoms): 14 s on 8 vCPUs (AMD EPYC).", "PBEsol points that settle a minimum, and its search for lower states, in the DFT code (65 atoms): 227 s on 16 vCPUs (AMD EPYC).", "PBEsol points that settle a saddle, and its search for lower states, in the DFT code (65 atoms): 173 s on 16 vCPUs (AMD EPYC).", "RPBE relaxation of a bulk metal in the DFT code (2 atoms): 8 s on 8 vCPUs (AMD EPYC).", "RPBE relaxation of a clean slab, 2 runs (64 atoms): 14 to 149 s each on 16 vCPUs (AMD EPYC).", "RPBE single point of a clean slab, with the search for lower states, in the DFT code (64 atoms): 157 s on 16 vCPUs (AMD EPYC).", "RPBE states of a free atom in the DFT code (1 atoms): 16 s on 8 vCPUs (AMD EPYC).", "RPBE points that settle a minimum, and its search for lower states, in the DFT code (65 atoms): 245 s on 16 vCPUs (AMD EPYC).", "RPBE points that settle a saddle, and its search for lower states, in the DFT code (65 atoms): 170 s on 16 vCPUs (AMD EPYC)."]}